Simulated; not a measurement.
{"formula": "LaGeBO5", "space_group": "P3_1", "property": "Raman spectrum", "method": {"name": "harmonic modes at Γ, from force constants, Born charges and Raman tensors by perturbation theory in r²SCAN, with Placzek's formula for a powder's areas at 532 nm and 300 K, off resonance", "program": "The DFT code, with our own scripts for the modes, their symmetries and their areas", "known_error": "In our tests on 40 insulators, half of 110 measured Raman lines were met within 1.4%, and nine in ten within 7%; the line of largest area was the one that is measured strongest in 8 of 10 crystals (whose spectra we took from memory), and no efficiency was set against a measured one."}, "notes": ["Strongest means of largest area. Widths aren't calculated, and a narrow line may stand taller.", "Only a few kinds of bond are examined in naming a mode's motion, so it may also stretch others.", "Polar modes are given at their transverse frequencies, with only the Raman area that is scattered within about 15 cm⁻¹ of those. Their longitudinal and oblique waves scatter at other frequencies, and are left out of the lines, the total and the shares.", "The remaining notes are on the crystal's structure and ground state.", "The gap in r²SCAN is typically 20 to 30% too narrow, by our tests."], "caution": "Some of these results are doubtful; see the notes after them.", "values": {"lines_allowed_by_symmetry": 46, "strongest_line_cm-1": 381, "strongest_line_percent_of_area": 11, "strongest_line_efficiency_1e-9_per_cm_per_sr": 34, "total_efficiency_1e-9_per_cm_per_sr": 320, "lines": [{"frequency_cm-1": 87, "symmetry": "A", "area_percent_of_strongest": "<1", "kinetic_energy_and_motion": "La 71%, O 21%"}, {"frequency_cm-1": 90, "symmetry": "E", "area_percent_of_strongest": 21, "kinetic_energy_and_motion": "La 52%, O 30%, Ge 16%"}, {"frequency_cm-1": 92, "symmetry": "A", "area_percent_of_strongest": 7, "kinetic_energy_and_motion": "Ge 52%, O 31%, La 16%"}, {"frequency_cm-1": 107, "symmetry": "E", "area_percent_of_strongest": 60, "kinetic_energy_and_motion": "La 61%, O 32%"}, {"frequency_cm-1": 115, "symmetry": "A", "area_percent_of_strongest": 8, "kinetic_energy_and_motion": "O 50%, La 47%"}, {"frequency_cm-1": 121, "symmetry": "E", "area_percent_of_strongest": 21, "kinetic_energy_and_motion": "La 56%, O 31%"}, {"frequency_cm-1": 145, "symmetry": "A", "area_percent_of_strongest": 11, "kinetic_energy_and_motion": "O 71%, La 19%"}, {"frequency_cm-1": 160, "symmetry": "E", "area_percent_of_strongest": 2, "kinetic_energy_and_motion": "O 57%, La 34%"}, {"frequency_cm-1": 169, "symmetry": "A", "area_percent_of_strongest": "<1", "kinetic_energy_and_motion": "La 48%, O 34%, Ge 17%"}, {"frequency_cm-1": 177, "symmetry": "A", "area_percent_of_strongest": "<1", "kinetic_energy_and_motion": "O 46%, La 40%"}, {"frequency_cm-1": 180, "symmetry": "E", "area_percent_of_strongest": 1, "kinetic_energy_and_motion": "O 51%, La 26%, Ge 21%"}, {"frequency_cm-1": 201, "symmetry": "E", "area_percent_of_strongest": 25, "kinetic_energy_and_motion": "O 59%, Ge 29%"}, {"frequency_cm-1": 212, "symmetry": "A", "area_percent_of_strongest": 2, "kinetic_energy_and_motion": "O 86%"}, {"frequency_cm-1": 229, "symmetry": "E", "area_percent_of_strongest": 4, "kinetic_energy_and_motion": "Ge 48%, O 43%"}, {"frequency_cm-1": 253, "symmetry": "E", "area_percent_of_strongest": 22, "kinetic_energy_and_motion": "O 68%, Ge 25%"}, {"frequency_cm-1": 267, "symmetry": "A", "area_percent_of_strongest": 27, "kinetic_energy_and_motion": "Ge 68%, O 31%"}, {"frequency_cm-1": 293, "symmetry": "E", "area_percent_of_strongest": 10, "kinetic_energy_and_motion": "O 63%, Ge 32%"}, {"frequency_cm-1": 295, "symmetry": "A", "area_percent_of_strongest": 39, "kinetic_energy_and_motion": "O 96%"}, {"frequency_cm-1": 302, "symmetry": "A", "area_percent_of_strongest": 15, "kinetic_energy_and_motion": "O 84%"}, {"frequency_cm-1": 318, "symmetry": "A", "area_percent_of_strongest": 5, "kinetic_energy_and_motion": "O 86%"}, {"frequency_cm-1": 329, "symmetry": "E", "area_percent_of_strongest": 21, "kinetic_energy_and_motion": "O 92%"}, {"frequency_cm-1": 360, "symmetry": "A", "area_percent_of_strongest": 36, "kinetic_energy_and_motion": "O 69%, Ge 25%"}, {"frequency_cm-1": 378, "symmetry": "E", "area_percent_of_strongest": 53, "kinetic_energy_and_motion": "O 89%"}, {"frequency_cm-1": 381, "symmetry": "A", "area_percent_of_strongest": 100, "kinetic_energy_and_motion": "O 92%"}, {"frequency_cm-1": 414, "symmetry": "E", "area_percent_of_strongest": 21, "kinetic_energy_and_motion": "O 89%"}, {"frequency_cm-1": 449, "symmetry": "E", "area_percent_of_strongest": 3, "kinetic_energy_and_motion": "O 83%"}, {"frequency_cm-1": 495, "symmetry": "E", "area_percent_of_strongest": 6, "kinetic_energy_and_motion": "O 92%"}, {"frequency_cm-1": 502, "symmetry": "A", "area_percent_of_strongest": 3, "kinetic_energy_and_motion": "O 89%"}, {"frequency_cm-1": 547, "symmetry": "A", "area_percent_of_strongest": 1, "kinetic_energy_and_motion": "O 65%, B 26%"}, {"frequency_cm-1": 614, "symmetry": "E", "area_percent_of_strongest": 5, "kinetic_energy_and_motion": "O 91%"}, {"frequency_cm-1": 627, "symmetry": "A", "area_percent_of_strongest": 14, "kinetic_energy_and_motion": "O 95%"}, {"frequency_cm-1": 693, "symmetry": "E", "area_percent_of_strongest": "<1", "kinetic_energy_and_motion": "O 77%"}, {"frequency_cm-1": 721, "symmetry": "E", "area_percent_of_strongest": 1, "kinetic_energy_and_motion": "O 63%, B 31%"}, {"frequency_cm-1": 730, "symmetry": "A", "area_percent_of_strongest": 2, "kinetic_energy_and_motion": "O 82%"}, {"frequency_cm-1": 772, "symmetry": "E", "area_percent_of_strongest": 11, "kinetic_energy_and_motion": "O 81%"}, {"frequency_cm-1": 789, "symmetry": "A", "area_percent_of_strongest": 52, "kinetic_energy_and_motion": "O 76%"}, {"frequency_cm-1": 795, "symmetry": "A", "area_percent_of_strongest": 82, "kinetic_energy_and_motion": "O 77%"}, {"frequency_cm-1": 814, "symmetry": "E", "area_percent_of_strongest": 56, "kinetic_energy_and_motion": "O 75%, Ge 15%"}, {"frequency_cm-1": 841, "symmetry": "A", "area_percent_of_strongest": 31, "kinetic_energy_and_motion": "B 52%, O 44%; stretches B–O"}, {"frequency_cm-1": 854, "symmetry": "E", "area_percent_of_strongest": 32, "kinetic_energy_and_motion": "O 77%, B 18%; stretches B–O"}, {"frequency_cm-1": 860, "symmetry": "A", "area_percent_of_strongest": 81, "kinetic_energy_and_motion": "O 69%, B 29%"}, {"frequency_cm-1": 914, "symmetry": "E", "area_percent_of_strongest": 9, "kinetic_energy_and_motion": "O 52%, B 47%; stretches B–O"}, {"frequency_cm-1": 942, "symmetry": "A", "area_percent_of_strongest": 2, "kinetic_energy_and_motion": "B 51%, O 49%; stretches B–O"}, {"frequency_cm-1": 977, "symmetry": "E", "area_percent_of_strongest": 5, "kinetic_energy_and_motion": "B 64%, O 35%; stretches B–O"}, {"frequency_cm-1": 999, "symmetry": "A", "area_percent_of_strongest": 17, "kinetic_energy_and_motion": "B 68%, O 32%; stretches B–O"}, {"frequency_cm-1": 1101, "symmetry": "E", "area_percent_of_strongest": 4, "kinetic_energy_and_motion": "B 55%, O 44%; stretches B–O"}], "optical_modes_by_where_symmetry_allows_them": {"Raman and infrared": "23A + 23E"}, "mean_electronic_permittivity": 3.45}, "structure": {"cell": {"a": 7.016, "c": 6.866}, "sites": [["La", "3a", 0.0017, 0.412, 0], ["Ge", "3a", 0.4207, 0.006, 0.167], ["B", "3a", 0.0144, 0.8992, 0.9736], ["O", "3a", 0.0137, 0.0571, 0.11], ["O", "3a", 0.1394, 0.6126, 0.6728], ["O", "3a", 0.1549, 0.3479, 0.3452], ["O", "3a", 0.3266, 0.1419, 0.3257], ["O", "3a", 0.5478, 0.3897, 0.6564]], "relaxed_in": "r²SCAN", "starting_structure": "a measured one from the Crystallography Open Database"}, "ground_state": {"method": "r²SCAN", "program": "dft", "energy_above_hull_meV_per_atom": 0, "magnetic_order": "none"}, "notes_on_the_results": {"notes": ["The line at 795 cm⁻¹ is 82% as strong as the strongest, so a small error could make them change places.", "In the vibration at 381 cm⁻¹, with the largest move of an atom taken as 0.1 Å, the first-order changes of length include 0.00 to +0.02 Å for Ge–O (1.72 to 1.78 Å long, and changing most at 1.78) and −0.10 to +0.07 Å for La–O (2.41 to 2.73 Å long, and changing most at 2.56).", "For the three strongest lines, the sites with at least 15% of the kinetic energy are: O5 (37%) and O3 (37%) in the A line at 381 cm⁻¹; O2 (68%) in the A line at 795 cm⁻¹; O3 (40%), B (29%) and O4 (20%) in the A line at 860 cm⁻¹. An element's sites are numbered in the structure's order.", "A separate calculation of its harmonic spectrum, by frozen waves, found no imaginary mode at its own wavevectors."]}, "run_times": {"this_property": ["r²SCAN DFPT Γ-point phonons, permittivity and Born charges with their ground state (24 atoms, 4×4×4 k-mesh, further k-points of its own for the field's response): 65 s on 16 vCPUs (AMD EPYC).", "r²SCAN DFPT Raman tensors and χ⁽²⁾ with their ground state (24 atoms, 3×3×3 k-mesh, further k-points of its own for the field's response): 86 s on 16 vCPUs (AMD EPYC).", "Together these used 40 vCPU-minutes."]}}